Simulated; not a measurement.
{"film": "amorphous In–Ga–Zn oxide (In:Ga:Zn = 2:3:1)", "defect": "one added H", "method": "Plane-wave PAW DFT in VASP 6.6.1, with the potentials In_d, Ga_d_GW, Zn, O and H, at 450 eV, in a periodic amorphous cell of about 72 metal atoms, made self-consistent at the one k-point (¼, ¼, ¼). Each run begins with a rough one in PBEsol, which in a charged cell gives a BRMIX warning, as it starts from neutral atoms. Every run is a single point at a structure that r²SCAN relaxed in our DFT code, in a cell that a learned potential had quenched. A defect's structure is a minimum from a search about one site. It needn't be the lowest there, nor its charge the stable one. The cell has one defect for about 100 O, and a uniform background cancels any charge. Its O are matched to the perfect film's by the least movement, which also names any vacant site, and a distance from the defect is from the nearest of that site and its H. r²SCAN and LAK are meta-GGAs, and HSE06 is a screened hybrid. A quadrupole coupling, as NMR sees it, is C_Q = eQV_zz/h, where V_zz is the largest principal value in size of the electric field gradient at the nucleus, with the atoms at rest and no spin. η is that tensor's asymmetry, from 0 to 1, and near 1 the sign of C_Q means little. Q is 2.85783 for ²H, −25.58 for ¹⁷O, 772 for ¹¹⁵In, 107 for ⁷¹Ga and 122 for ⁶⁷Zn, in mb (Pyykkö, Mol. Phys. 116, 1328, 2018), the last good to 8%. The cores are frozen, so their polarisation is left out. The atoms described are any H, any hydroxyl's O, the nearest metal to any H on metal and, where electrons are trapped, the nearby metal or pair of metals whose spheres gain most s electrons in r²SCAN. Beside an H, those must also match the metals that hold the electrons in our DFT code. If that leaves no O or no metal, the most changed one is added, which is that within 4 Å whose 1s level the defect moves most, up or down. In, Ga and Zn count as bonded to O within 2.65, 2.35 and 2.5 Å, and to H within 2.45, 2.2 and 2.25, and H to O within 1.3.", "film's_making": "The film is modelled by 8 cubic, periodic and stoichiometric cells of 174 atoms, with no surface and no hydrogen of their own. A learned potential cooled each from a melt, at 10 K/ps from 1,900 to 700 K, at no pressure. r²SCAN relaxed the cells to zero pressure, though a cube keeps a shear stress of about 1 GPa, and aged them: it put a vacancy (neutral, and +2) or a proton at each O, or a hydride beside each metal atom, relaxed, undid that and relaxed again, and kept any form that was over 0.04 eV lower with no O–O or metal–metal bond. A wider search can still find lower ones. A sputtered or ALD film isn't made so, and its structure may differ.", "known_errors": "Against PySCF's r²SCAN with all electrons in 11 small molecules, the gradients at In, Ga and Zn were on average 10 to 12% too small with the usual potentials, and 2 to 4% with semicore ones, which free the next s and p shells. With either they were about 4% too small at O, and 3% too large at H. In four cells of amorphous InGaZnO₄, semicore potentials raised In's by 10%, Ga's by 9% and Zn's by 4%. No value here is corrected for that. In five defects' cells with the usual potentials, a cutoff of 600 eV or four k-points moved an element's in r²SCAN by under 1% on average. No larger cell was tried, and no second code has repeated a film.", "lab_check": "Against seven measured couplings of Zn, Ga and O in crystalline oxides and hydroxides, r²SCAN's median miss was 20%, which misses our bar of 15%, LAK's 20% and HSE06's 18%. r²SCAN's were 20 to 26% too small at three Ga, 43% at the one Zn, and up to 17% too large at three O. With semicore potentials, which we tried afterwards, its median miss was 18%. We found none at In or H, or in a film.", "series": "Quadrupole couplings: added H atoms in amorphous In–Ga–Zn oxide (In:Ga:Zn = 2:3:1)", "cell": {"name": "cell 3, site 169", "atoms_with_no_defect": "In24 Ga36 Zn12 O102", "side_Å": 12.95, "film's_density_g/cm³": 5.81}, "charge": "−1", "hydrogen_is": "H on metal", "atoms_within_4_Å_of_the_defect_or_described_below,_by_their_numbers_in_this_cell,_xyz_in_Å": "H 174: 0.00 0.00 0.00; Ga 42: 0.34 0.67 -1.35; O 81: -0.61 1.21 1.75; O 160: -1.26 -1.70 1.07; Ga 45: -2.25 -1.09 -0.39; O 169: 1.37 -1.08 -1.84; O 147: -1.60 -0.36 -1.93; Ga 52: -1.08 -0.44 2.43; O 151: 2.08 1.55 -0.71; O 161: 2.29 -1.09 1.03; O 155: -0.68 2.31 -1.48; In 9: 1.49 -2.45 -0.28; In 15: -1.74 2.70 0.45; Ga 48: 0.68 2.40 2.28; O 173: 0.99 1.00 -3.21; In 17: 3.45 0.61 0.69; O 78: -3.53 -0.24 0.64; Ga 54: 0.35 -1.69 -3.23; O 163: 2.33 1.66 2.38; Zn 62: -2.36 1.58 -2.44; O 164: 0.18 -1.22 3.59; O 106: 0.63 3.69 0.83; Ga 57: 1.92 3.38 -0.51", "about_this_form": ["This form came from a search for H on metal, which usually isn't the lowest at this charge: in r²SCAN a hydroxyl beside a metal–metal bond is often lower."], "nuclei": [{"nucleus": "²H of atom 174", "is": "an H on metal", "neighbours_(and_how_many_O_each_metal_has)": "Ga at 1.54 Å (5 O); nearest O at 2.21 and 2.37 Å", "C_Q_MHz": {"r²SCAN": 0.079, "LAK": 0.082, "HSE06": 0.08}, "η": {"r²SCAN": 0.05, "LAK": 0.05, "HSE06": 0.05}}, {"nucleus": "¹⁷O of atom 81", "is": "the most changed O within 4 Å", "neighbours_(and_how_many_O_each_metal_has)": "Ga at 1.83 Å (4 O), Ga at 1.85 Å (4 O), In at 2.27 Å (6 O); H at 2.21 Å", "from_the_defect_Å": 2.22, "in_the_perfect_film": "Ga at 1.85 Å (4 O), Ga at 1.87 Å (4 O), In at 2.27 Å (6 O)", "moved_from_there_Å": 0.33, "in_the_perfect_film_in_r²SCAN": {"C_Q_MHz": 5.47, "η": 0.39}, "C_Q_MHz": {"r²SCAN": 7.25, "LAK": 6.99, "HSE06": 7.47}, "η": {"r²SCAN": 0.49, "LAK": 0.47, "HSE06": 0.5}}, {"nucleus": "⁷¹Ga of atom 42", "is": "the nearest metal to an H on metal", "neighbours": "O at 1.93, 2.01, 2.05, 2.09 and 2.28 Å; H at 1.54 Å; nearest metal Ga at 3.02 Å", "from_the_defect_Å": 1.54, "in_the_perfect_film": "O at 1.89, 1.94, 1.96, 1.97 and 1.99 Å; nearest metal Ga at 2.91 Å", "moved_from_there_Å": 0.13, "in_the_perfect_film_in_r²SCAN": {"C_Q_MHz": 22.8, "η": 0.83}, "C_Q_MHz": {"r²SCAN": -34.1, "LAK": -34.7, "HSE06": -35.2}, "η": {"r²SCAN": 0.73, "LAK": 0.73, "HSE06": 0.72}}], "other_atoms_within_4_Å": {"columns": "the atom (and its neighbours), its distance from the defect in Å, C_Q in MHz in the perfect film in r²SCAN, the same here in r²SCAN, LAK and HSE06, and η here in r²SCAN", "rows": ["O 160 (InGa2) 2.37 -3.13 4.52 4.27 4.73 0.62", "Ga 45 (4 O) 2.53 -16.1 -22.3 -22.5 -23.5 0.52", "O 169 (In2Ga2, was InGa2) 2.54 4.05 3.64 3.44 3.82 0.55", "O 147 (Ga2Zn2, was Ga2Zn) 2.54 -4.25 -4.49 -4.38 -4.58 0.09", "Ga 52 (4 O) 2.69 13.4 8.7 8.7 8.9 0.65", "O 151 (In2Ga2) 2.69 3.86 3.69 3.50 3.84 0.59", "O 161 (In3) 2.73 5.79 6.06 5.62 6.35 0.32", "O 155 (In2GaZn) 2.83 3.03 2.23 2.15 2.32 0.54", "In 9 (4 O) 2.88 -264 282 278 298 0.57", "In 15 (6 O) 3.24 123 -115 -111 -121 0.95", "Ga 48 (4 O) 3.38 20.4 20.4 20.5 21.3 0.42", "O 173 (In3Ga) 3.51 2.53 2.14 2.06 2.24 0.62", "In 17 (6 O) 3.57 -143 -137 -137 -143 0.73", "O 78 (Ga2Zn) 3.60 4.70 4.59 4.28 4.80 0.67", "Ga 54 (4 O) 3.66 -17.4 -20.0 -20.2 -20.8 0.73", "O 163 (InGa2) 3.72 5.51 5.69 5.34 5.88 0.44", "Zn 62 (5 O) 3.74 20.7 23.1 23.7 23.2 0.62", "O 164 (InGa2) 3.79 5.97 6.31 5.88 6.56 0.45", "O 106 (InGa3) 3.83 4.62 4.56 4.35 4.69 0.10", "Ga 57 (4 O) 3.92 12.0 11.3 11.3 11.7 0.44"]}, "run_times": ["r²SCAN ground state, with core levels and field gradients, in VASP, 2 runs (174 to 175 atoms): 746 to 784 s each on 16 vCPUs (AMD EPYC, Intel Xeon).", "LAK ground state, with core levels and field gradients, in VASP (175 atoms): 1,037 s on 16 vCPUs (AMD EPYC).", "HSE06 ground state, with core levels and field gradients, in VASP (175 atoms): 2,957 s on 16 vCPUs (AMD EPYC)."]}